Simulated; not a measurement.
{"formula": "ZnIn2CrF6", "space_group": "I4/mmm", "property": "lattice thermal conductivity", "of": {"temperature_K": 300}, "method": {"name": "harmonic phonons by finite displacements in r²SCAN+U", "program": "Our DFT code for the forces and phonopy 4.13 for the interpolation, with our own scripts for the force constants and sums", "known_error": "In our tests of r²SCAN, 11 of 136 crystals with a measured structure had an imaginary mode, and in 7 crystals whose lowest mode was at 20i to 73i cm⁻¹, VASP's lay within 9 cm⁻¹ of it."}, "notes": ["Wavevectors q are in the reciprocal axes of the conventional cell.", "The remaining notes are on the crystal's structure and ground state.", "In our tests on five chlorides and bromides, the gap in r²SCAN with a U was up to 1.5 eV too narrow. We have tested no fluoride, whose gap may be several eV too narrow.", "r²SCAN+U can choose the wrong magnetic order, or give one to a crystal that really has none."], "caution": "Some of these results are doubtful; see the notes after them.", "values": {"conductivity_W_per_m_K": null}, "structure": {"cell": {"a": 5.75, "c": 8.913}, "sites": [["Zn", "2a", 0, 0, 0], ["In", "4d", 0, 0.5, 0.25], ["Cr", "2b", 0, 0, 0.5], ["F", "4e", 0, 0, 0.222], ["F", "8h", 0.2554, 0.2554, 0]], "relaxed_in": "r²SCAN+U (U = 1 eV on Cr)", "starting_structure": "a calculated one from the Alexandria database"}, "ground_state": {"method": "r²SCAN+U", "program": "our DFT code", "energy_above_hull_meV_per_atom": 99, "magnetic_order": "ferromagnetic", "kind_of_order_is_decided_in_this_method": false}, "notes_on_the_results": {"notes": ["No conductivity was calculated, since the Boltzmann equation needs every phonon to be real.", "There are imaginary modes at 4 of the 4 wavevectors that were calculated. The lowest calculated mode is 57i cm⁻¹ at the zone-boundary point q = (0, 0, 1). It has 61% of its kinetic energy on F and 29% on In, and moves the atoms mostly perpendicular to c. F moves furthest. So the crystal would distort at 0 K, unless zero-point motion prevents it. Heat can make such a structure stable, which harmonic phonons can't show.", "The remaining notes are on the crystal's structure and ground state.", "The magnetic order is undecided, since the lowest states are too close to rank with confidence.", "The gap depends on the order: in r²SCAN+U and on the same k-points, another state, with opposed spins and no net moment, has a gap that is 0.15 eV wider."]}, "run_times": {"this_property": ["Our DFT code, r²SCAN+U single point (10 atoms, 6×6×6 k-mesh, spin-polarised): 26 s on 4 vCPUs (AMD EPYC).", "Our DFT code, r²SCAN+U single point, 29 runs (spin-polarised): from 17 s (10 atoms, 6×6×6 k-mesh) to 50 s (20 atoms, 108 k-points) on 16 vCPUs, summing to 16 min.", "Our DFT code, PBEsol+U single point, 4 runs (10 atoms, 75 k-points, spin-polarised): from 6 s (light settings) to 10 s on 4 vCPUs (AMD EPYC), summing to 29 s.", "Our DFT code, PBEsol+U search for the lowest filling of the orbitals, 2 runs (10 atoms, 16 k-points, spin-polarised, light settings): 3 to 4 s each on 4 vCPUs (AMD EPYC).", "Our DFT code, PBEsol+U relaxation (10 atoms, 75 k-points, spin-polarised, 7 steps): 14 s on 4 vCPUs (AMD EPYC).", "Our DFT code, PBEsol+U relaxation (10 atoms, 245 k-points, spin-polarised, 2 steps): 7 s on 16 vCPUs (AMD EPYC).", "Our DFT code, PBEsol+U single point with band energies, 2 runs (10 atoms, 245 k-points, spin-polarised): 12 s (bands at 20 k-points) and 17 s (bands at 61 k-points) on 4 vCPUs (AMD EPYC).", "Our DFT code, PBEsol+U DFPT permittivity and Born charges with their ground state (10 atoms, 5×5×5 k-mesh, further k-points of its own for the field's response, spin-polarised): 21 s on 16 vCPUs (AMD EPYC).", "phonopy, phonon spectrum and thermal properties from given force constants (10 atoms): 3 s on 4 vCPUs (AMD EPYC).", "phonopy, phonon density of states from given force constants (10 atoms): 3 s on 4 vCPUs (AMD EPYC).", "Together these used 4.5 vCPU-hours."]}}